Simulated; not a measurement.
{"property": "capture of carriers at a defect's level", "host": "rhombohedral LaAlO₃", "formula": "LaAlO3", "space_group": "R-3c", "defect": "Cr on a site of Al", "symbol": "Cr_Al", "level": "(+2/+1)", "series": ["Capture at the levels of Cr_Al in rhombohedral LaAlO₃", "Capture at the (+2/+1) level of Cr_Al in rhombohedral LaAlO₃, alone and with a neighbouring defect", "Capture at the (+2/+1) level of defects on a site of Al in rhombohedral LaAlO₃", "Capture at the (+2/+1) level of Cr on a cation's site, in several hosts"], "method": "Every value is calculated by DFT, and not measured, in our plane-wave PAW DFT code. Each is under its method's name: the screened hybrid HSE06; DD-r²SCAN, which is r²SCAN with a share of 1/ε∞ = 0.226 of unscreened exact exchange; the middle-range hybrid HISS; or plain r²SCAN, whose gap is too narrow. The cell has 160 sites, on r²SCAN's lattice, with one mean-value k-point and smooth cutoffs centred on 510 eV (HSE06 and HISS) and 540 eV (DD-r²SCAN and r²SCAN). Each charge's start came from a search of many sites, shapes and spins in r²SCAN and HSE06. HSE06 relaxed those starts. To find two states that a downhill path joins, one charge's structure is then given the other charge and relaxed. Each method relaxed both states at those spins, and followed each along the line through the minima, with closed shells kept unpolarised. Lower electronic states were searched for at both minima's structures, and not at the other points. The points take a looser SCF tolerance than the default, which moved a test's energy by under 0.2 meV. Where the carrier leaves its orbital on the defect, the difference of the two curves is extended as a straight line. Levels have Kumagai and Oba's correction (Phys. Rev. B 89, 195205), and count from that method's own band edges. The ions beyond the cell are added, as a second vibration that a point charge displaces, to the relaxation energies, Huang–Rhys factors, light, barriers and cross-sections. Cross-sections follow Alkauskas, Yan and Van de Walle (Phys. Rev. B 90, 075202), on each method's anharmonic curves. All take HSE06's electron–phonon coupling with the bands within 26 meV of the edge, uncorrected for the cell's charge, and a point charge's Sommerfeld factor at HSE06's harmonic mean mass. That analysis is by our own code. There is no spin–orbit coupling, dispersion term, vibrational entropy or narrowing of the gap by vibrations.", "lab_check": {"result": "This kind missed most of the marks that were set before it was compared with measurements. Only its levels passed. The figures are HSE06's, mostly for Si, Ge and GaN, and no gate oxide or silicon nitride was checked.", "levels": "Passed in HSE06 and DD-r²SCAN, and missed in the other two. 55 of 57 were found, and missed by 0.13 eV on average (10% of the gap), and by up to 0.67. DD-r²SCAN's missed by 0.13, HISS's by 0.18 and r²SCAN's by 0.28. Differences within a host missed by 0.14 eV, which is 90% of their mean size, though those over 0.2 eV had the right sign in 93% of pairs. The only three in oxides (Ga₂O₃ and ZnO) were all about 0.4 eV too shallow (34 to 71% of their depth). HSE06's gaps of GaN and AlN are 8% too narrow, and the other hybrids' 5 to 16% too wide. Oxides' gaps may be further off.", "relaxation_energies": "Missed. 20 were too large by 0.17 eV on average (53% of the measured mean), as an offset and not a factor, and the other hybrids' were larger still. In GaN about 0.07 eV of that comes from how the measured ones are defined. Changes within a host were good to 28%, and those over 0.1 eV had the right sign in 96% of pairs. Ten phonon energies were 37% too low, largely as they leave out the ions beyond the cell.", "light": "Missed. All 16 energies were too low, by 0.45 eV on average (17%; DD-r²SCAN's missed by 12% and HISS's by 11%) and by up to 1.3 in ZnO, though changes over 0.2 eV within a host all had the right sign. Ten widths in GaN were within 11% on average, but their order was unreliable.", "cross_sections": "Missed badly. 30 of 44 got a value. The 16 that release under three times their relaxation energy were off by a median factor of 10, and by up to 10⁵. The other 14 were off by a median factor of about 6,000, and by up to 10¹⁰ or more, nearly all too low, as were all 7 at attractive centres.", "barriers": "Missed. The cross-sections' own had a value for only 11, which missed by 0.02 eV on average, or as much as their size. Of the 16 classical barriers on the curves, 8 were under 0.1 eV, and the rest were 0.12 to 2.3 eV. So a high barrier or a small cross-section here doesn't show that the real capture is slow."}, "known_error": "A random sample, of 69 levels of 25 defects, was repeated in HSE06 in a cell about twice as large, at one k-point. In gaps over 2 eV the levels moved by 0.3% of the gap on average, the relaxation energies by 1.5% of their mean and the barriers by 5% of theirs. In narrower gaps those were 1.3%, 7% and 27%, the last mostly in a few cases. Cross-sections typically moved under twofold, but at worst by over 10⁵ (in Ge). By the later, fuller set of those repeats, about one in nine distances between the minima, and one in seven Huang–Rhys factors, moved by 10% or more. Searching 26 crossings in all coordinates changed their barriers by about 20% of their mean, and lowered 5 by over 0.1 eV. In a small cell, VASP's HSE06 repeated 172 sums of the two relaxation energies to 0.3% of their mean in the wider gaps, and to 0.5% in the narrower. In one more it ended in another electronic state, and was 55% higher. A barrier that rests on an extended curve is rough. Searching 47 defects again, with three times the random moves, found a state that was over 0.1 eV lower at 5 of their 154 stable charges (3%), all in oxides.", "definitions": "Q is the mass-weighted distance along the straight line from the higher charge's minimum (x = 0) to the lower's (x = 1). A charge's relaxation energy is its energy at the other's structure above its own minimum. Its phonon energy is from the cell's curvature along Q about that minimum, and its Huang–Rhys factor counts the phonons in its relaxation. A barrier on the curves is the least classical energy at which the two states meet, with the carrier at its band's edge. Tunnelling or a crossing off the line can make a real activation energy far lower, and a repulsive centre's field adds to it. Marcus's is (released − λ)²/4λ, for the mean relaxation energy λ, where the two are within twofold. A capture is inverted if it releases more than the final charge's relaxation energy. Light's energies are vertical ones, between the level and that band's edge. They're given where they lie in the gap and both charges keep the carrier on the defect, and don't show that it glows. A width is at half height, for a Gaussian. It takes one vibration along the line for all those in the cell, and so is narrower than they would give wherever soft and stiff ones both take part. A cross-section is for direct capture by many phonons alone, into one final structure, and is the coefficient over √(3kT/m), with the density-of-states mass. It leaves out capture through excited or hydrogen-like states, other vibrations, Auger capture and light, so a real one can be far larger. The carrier is taken to be in its band, though many oxides trap holes by themselves. A host's atom between the sites, with an empty site beside it, has sometimes just swung aside by about 1 Å, with its bonds whole. A small v is a vacancy.", "notes_with_values_in_HSE06_unless_they_name_another_method": ["Some of these results are doubtful; see the notes after them."], "band_gap_eV": {"HSE06": 5.47, "DD-r²SCAN": 6.24, "HISS": 6.16, "r²SCAN": 4.39}, "level_above_valence_band_eV": {"HSE06": 0.43, "DD-r²SCAN": 0.58, "HISS": 0.41, "r²SCAN": 0.28}, "distance_between_the_minima_u½Å": {"HSE06": 1.61, "DD-r²SCAN": 1.51, "HISS": 1.57, "r²SCAN": 1.46}, "longest_move_of_an_atom_Å": {"HSE06": 0.09, "DD-r²SCAN": 0.09, "HISS": 0.1, "r²SCAN": 0.07}, "part_of_each_relaxation_energy_from_ions_beyond_the_cell_eV": 0.33, "states": [{"charge": 2, "net_spin_μB": 1, "structure_in_HSE06": "One Cr lies on a 6-fold site of Al, with 6 O at 1.79 to 1.87 Å.", "relaxation_energy_eV": {"HSE06": 0.83, "DD-r²SCAN": 0.86, "HISS": 0.94, "r²SCAN": 0.65}, "phonon_energy_meV": {"HSE06": 42, "DD-r²SCAN": 46, "HISS": 47, "r²SCAN": 38}, "Huang_Rhys_factor": {"HSE06": 16.0, "DD-r²SCAN": 16.0, "HISS": 17.0, "r²SCAN": 13.0}}, {"charge": 1, "net_spin_μB": 2, "structure_in_HSE06": "One Cr lies on a 6-fold site of Al, with 6 O at 1.88 to 1.93 Å.", "relaxation_energy_eV": {"HSE06": 0.89, "DD-r²SCAN": 0.94, "HISS": 1.01, "r²SCAN": 0.76}, "phonon_energy_meV": {"HSE06": 43, "DD-r²SCAN": 47, "HISS": 48, "r²SCAN": 41}, "Huang_Rhys_factor": {"HSE06": 17.0, "DD-r²SCAN": 17.0, "HISS": 18.0, "r²SCAN": 15.0}}], "electron_capture": {"reaction": "Cr_Al(+2) + e⁻ → Cr_Al(+1)", "centre": "attractive", "energy_released_eV": {"HSE06": 5.03, "DD-r²SCAN": 5.67, "HISS": 5.75, "r²SCAN": 4.11}, "barrier_rests_on_an_extended_curve_in": "HSE06, DD-r²SCAN, HISS and r²SCAN", "barrier_on_the_curves_eV": {"HSE06": "over 2.5", "DD-r²SCAN": "over 2.5", "HISS": "over 2.5", "r²SCAN": "over 2.5"}, "Marcus's_barrier_eV": {"HSE06": "over 2.5", "DD-r²SCAN": "over 2.5", "HISS": "over 2.5", "r²SCAN": "over 2.5"}, "emitted_light_eV": {"HSE06": 4.14, "DD-r²SCAN": 4.73, "HISS": 4.75, "r²SCAN": 3.35}, "its_width_at_0_K_eV": {"HSE06": 0.52, "DD-r²SCAN": 0.56, "r²SCAN": 0.5}, "no_cross_section": "No usable electron–phonon coupling was obtained."}, "hole_capture": {"reaction": "Cr_Al(+1) + h⁺ → Cr_Al(+2)", "centre": "repulsive", "energy_released_eV": {"HSE06": 0.43, "DD-r²SCAN": 0.58, "HISS": 0.41, "r²SCAN": 0.28}, "barrier_on_the_curves_eV": {"HSE06": 0.05, "DD-r²SCAN": 0.03, "HISS": 0.08, "r²SCAN": 0.06}, "Marcus's_barrier_eV": {"HSE06": 0.05, "DD-r²SCAN": 0.03, "HISS": 0.08, "r²SCAN": 0.06}, "absorbed_light_that_frees_the_carrier_eV": {"HSE06": 1.32, "DD-r²SCAN": 1.52, "HISS": 1.41, "r²SCAN": 1.04}, "no_cross_section": "No usable electron–phonon coupling was obtained."}, "agreement_between_methods": {"the_level_lies": {"in the gap's lower half": "HSE06, DD-r²SCAN, HISS and r²SCAN"}, "the_lower_barrier_on_the_curves_is": {"the hole's": "HSE06, DD-r²SCAN, HISS and r²SCAN"}, "the_electron's_capture_is": {"inverted": "HSE06, DD-r²SCAN, HISS and r²SCAN"}, "the_hole's_capture_is": {"not inverted": "HSE06, DD-r²SCAN, HISS and r²SCAN"}, "range_of_λ_among_the_hybrids_as_percent_of_its_mean": 12}, "atoms_in_HSE06": {"orbital_that_takes_the_carrier": "By Löwdin's projections at x = 0.5 and one k-point, which can make like atoms differ, it has 64% on Cr1 (mostly d), 7% on O1 (mostly p), 7% on O2 (mostly p), 5% on O3 (mostly p) and 5% on O4 (mostly p), and 1% on the half of the atoms that is furthest from the defect.", "bonds_and_near_distances_that_change_most_Å_from_+2_to_+1": ["Al4–O1 2.066 → 1.960", "Al3–O2 2.065 → 1.960", "O1–Cr1 1.794 → 1.877", "O2–Cr1 1.794 → 1.877", "Al1–O3 1.983 → 1.916", "Al2–O4 1.982 → 1.916"], "columns": "atom | place at x = 0, in Å from the defect's middle | move to x = 1, in Å | moments at x = 0 and 1, in μB | Bader charges likewise", "nearest_atoms": ["Cr1 | 0.00 0.00 0.00 | 0.00 0.00 0.00 | 0.98 1.82 | 2.28 2.14", "O1 | 1.35 0.57 -1.03 | 0.05 0.01 -0.07 | -0.05 0.01 | -1.27 -1.40", "O2 | -1.35 -0.57 1.03 | -0.05 -0.01 0.07 | -0.05 0.01 | -1.27 -1.40", "O3 | -0.21 -1.50 -1.10 | -0.02 -0.07 0.00 | 0.03 0.05 | -1.35 -1.44", "O4 | 0.21 1.50 1.10 | 0.02 0.07 0.00 | 0.03 0.05 | -1.35 -1.44", "O5 | 1.22 -0.95 1.05 | 0.01 0.01 0.00 | 0.03 0.01 | -1.35 -1.40", "O6 | -1.22 0.95 -1.05 | -0.01 -0.01 0.00 | 0.03 0.01 | -1.35 -1.40", "Al1 | 0.00 -3.13 -2.21 | 0.00 0.01 0.01 | 0.00 0.00 | 2.59 2.59", "Al2 | 0.00 3.13 2.21 | 0.00 -0.01 -0.01 | 0.00 0.00 | 2.59 2.59", "Al3 | -2.72 -1.58 2.21 | 0.02 0.01 -0.02 | 0.00 0.00 | 2.59 2.59", "Al4 | 2.72 1.58 -2.21 | -0.02 -0.01 0.02 | 0.00 0.00 | 2.59 2.59"]}, "curves_in_HSE06": {"columns": "x | Q in u½Å | the cell's energy in eV above its own minimum, of Cr_Al(+2) | of Cr_Al(+1). Brackets mark a point that the curve leaves out, as one charge's electrons are changing their state there or before it, and a dash one that wasn't obtained.", "points": ["-2.09 | -3.37 | 2.616 | –", "-1.56 | -2.52 | 1.412 | –", "-1.04 | -1.68 | 0.610 | –", "-0.51 | -0.83 | 0.145 | (1.290)", "0.00 | 0.00 | 0.000 | 0.564", "0.25 | 0.40 | 0.033 | 0.319", "0.50 | 0.81 | 0.132 | 0.143", "0.75 | 1.21 | 0.293 | 0.036", "1.00 | 1.61 | 0.503 | 0.000", "1.49 | 2.41 | (0.699) | 0.140", "2.02 | 3.26 | – | 0.600", "2.56 | 4.13 | – | 1.403", "3.12 | 5.04 | – | 2.598"]}, "host_crystal": {"primitive_cell_Å": ["-2.6844 1.5498 4.3704", "-2.6844 -1.5498 -4.3704", "0.0000 -3.0997 4.3704"], "supercell_matrix": [[-1, 1, -1], [-1, 1, 3], [3, 1, -1]], "nearest_image_Å": 13.1, "means_over_directions_in_r²SCAN": {"optical_permittivity": 4.42, "static_permittivity": 27.1, "mean_longitudinal_optical_phonon_meV": 78}, "masses_of_one_band_and_valley_in_HSE06": {"electron": {"density_of_states": 0.57, "harmonic_mean": 0.56}, "hole": {"density_of_states": 2.6, "harmonic_mean": 1.6}}}, "notes_on_the_results": {"notes_with_values_in_HSE06_unless_they_name_another_method": ["At the other charge's structure Cr_Al(+2) has a lower electronic state than the one whose values are given: by 0.07 eV in DD-r²SCAN (net spin 1 μB) and 0.06 eV in HISS (net spin 3 μB).", "In HISS the carrier changes its orbital on the defect between the minima. The curves keep to one orbital, so barriers beyond that change are less sure."]}, "run_times": ["HSE06 relaxation and search for lower electronic states in our DFT code, 3 runs (160 atoms): 51 to 78 s each on one H100.", "HSE06 in our DFT code: both charges' relaxations, the points of both curves, and the searches for lower electronic states (160 atoms): 453 s on one H100.", "HSE06 relaxation of the perfect supercell, and band edges in the primitive cell, in our DFT code (160 atoms): 13 s on one H100.", "DD-r²SCAN in our DFT code: both charges' relaxations, the points of both curves, and the searches for lower electronic states (160 atoms): 465 s on one H100.", "DD-r²SCAN relaxation of the perfect supercell, and band edges in the primitive cell, in our DFT code (160 atoms): 14 s on one H100.", "HISS in our DFT code: both charges' relaxations, the points of both curves, and the searches for lower electronic states (160 atoms): 514 s on one H100.", "HISS relaxation of the perfect supercell, and band edges in the primitive cell, in our DFT code (160 atoms): 25 s on one H100.", "r²SCAN in our DFT code: both charges' relaxations, the points of both curves, and the searches for lower electronic states (160 atoms): 2,110 s on 32 vCPUs (AMD EPYC 9755).", "r²SCAN relaxation of the perfect supercell, and band edges in the primitive cell, in our DFT code (160 atoms): 40 s on 32 vCPUs (Intel Xeon)."]}